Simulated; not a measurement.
{"formula": "SrTiO3", "space_group": "R-3c", "property": "Seebeck coefficient against doping and temperature", "of": {"carriers": "electrons"}, "method": {"name": "Boltzmann equation at a constant relaxation time, on HSE06's bands with spin–orbit coupling, as our own script fitted them to its levels and r²SCAN's", "program": "The DFT code and BoltzTraP2 26.3.1"}, "notes": ["BoltzTraP2 interpolated the bands from 251 k-points that symmetry leaves distinct, and misses further points near the edges by about 1 meV.", "Each mass is that of one parabolic band with as many electrons and the same conductivity or Seebeck coefficient.", "The values without an axis are for grains of all orientations side by side.", "While one sign of carrier conducts, the coefficient depends on how the relaxation time changes with energy, and not on its length. The second set of values has scattering in proportion to the density of states, which in doped crystals missed measurements by more, nearly always falling short, and sometimes had the wrong sign.", "Doping only moves the Fermi level in the static crystal's bands, which is crude at 10²¹ per cm³. Phonon drag and polarons are left out, and whether the crystal can be so doped or so heated isn't calculated.", "The remaining notes are on the crystal's structure and ground state.", "The gap in r²SCAN is typically 20 to 30% too narrow, by our tests."], "caution": "Some of these results are doubtful; see the notes after them.", "structure": {"cell": {"a": 5.526, "c": 13.518}, "sites": [["Sr", "6a", 0, 0, 0.25], ["Ti", "6b", 0, 0, 0], ["O", "18e", 0.4815, 0, 0.25]], "relaxed_in": "r²SCAN", "starting_structure": "a calculated one from the Open Quantum Materials Database"}, "values": {"net_doping_per_cm3": [1e+18, 1e+19, 1e+20, 1e+21], "seebeck_coefficient_microvolt_per_K": {"300 K": [-596, -399, -212, -76], "600 K": [-698, -500, -305, -131], "900 K": [-751, -552, -356, -169]}, "seebeck_coefficient_with_scattering_by_density_of_states_microvolt_per_K": {"300 K": [-520, -326, -152, -43], "600 K": [-631, -434, -243, -94], "900 K": [-695, -498, -303, -134]}, "seebeck_coefficient_by_axis_microvolt_per_K": {"a": {"300 K": [-596, -399, -212, -76], "600 K": [-698, -500, -305, -131], "900 K": [-750, -552, -355, -169]}, "c": {"300 K": [-596, -399, -212, -77], "600 K": [-698, -500, -305, -131], "900 K": [-751, -552, -356, -169]}}, "conductivity_over_relaxation_time_1e18_per_ohm_m_s": {"300 K": [0.041, 0.41, 4.1, 40], "600 K": [0.04, 0.4, 4.0, 39], "900 K": [0.039, 0.39, 3.9, 38]}, "conductivity_over_relaxation_time_by_axis_1e18_per_ohm_m_s": {"a": {"300 K": [0.041, 0.41, 4.1, 40], "600 K": [0.04, 0.4, 4.0, 39], "900 K": [0.039, 0.39, 3.9, 38]}, "c": {"300 K": [0.041, 0.41, 4.1, 40], "600 K": [0.04, 0.4, 4.0, 39], "900 K": [0.039, 0.39, 3.9, 38]}}, "fermi_level_above_the_conduction_band_bottom_eV": {"300 K": [-0.1, -0.04, 0.02, 0.16], "600 K": [-0.28, -0.16, -0.03, 0.14], "900 K": [-0.47, -0.29, -0.11, 0.11]}, "conductivity_mass_in_electron_masses": {"300 K": [0.69, 0.69, 0.69, 0.71], "600 K": [0.7, 0.7, 0.7, 0.73], "900 K": [0.73, 0.73, 0.73, 0.75]}, "seebeck_mass_in_electron_masses": {"300 K": [2.2, 2.2, 2.3, 2.6], "600 K": [2.4, 2.4, 2.5, 2.5], "900 K": [2.4, 2.4, 2.4, 2.4]}, "highest_power_factor_over_relaxation_time_1e10_W_per_m_K2_s": {"300 K": 24, "600 K": 67, "900 K": 110}, "doping_at_that_power_factor_per_cm3": {"300 K": 6e+20, "600 K": 9e+20, "900 K": 1e+21}, "seebeck_coefficient_at_that_power_factor_microvolt_per_K": {"300 K": -99, "600 K": -139, "900 K": -169}, "with_a_coefficient_of_at_least_100_microvolt_per_K": {"highest_power_factor_over_relaxation_time_1e10_W_per_m_K2_s": {"300 K": 24}, "doping_at_that_power_factor_per_cm3": {"300 K": 6e+20}, "seebeck_coefficient_at_that_power_factor_microvolt_per_K": {"300 K": -100}}, "gap_of_these_bands_eV": 3.39}, "ground_state": {"method": "r²SCAN", "program": "dft", "energy_above_hull_meV_per_atom": 0, "magnetic_order": "none"}, "notes_on_the_results": {"notes": ["The bands are r²SCAN's, corrected by a fit to HSE06's own levels at 44 k-points. Near the edges the fit misses a point that is left out of it by about 1 meV, on average.", "The bands have a gap of 3.39 eV, against a gap of 2.31 eV in r²SCAN with spin–orbit coupling.", "Within 0.3 eV of their bottom, the conduction bands have minima at Γ (one valley, shared by 2 bands) and at Γ (one valley, 0.03 eV higher).", "The highest power factor is sought among the dopings of 10¹⁷ to 10²¹ per cm³ that give the coefficient the carriers' own sign, and leave the Fermi level within 0.5 eV of the gap. At 900 K it is still rising at one of those limits. At 300 K its coefficient is under 100 μV/K in size, so the carriers' own conduction of heat would leave a poor thermoelectric."], "on_the_method": {"known_error": "In our only tests with gaps over 1 eV in r²SCAN, on three oxides and TiCoSb, whose gaps reach 2.2 eV, it fell short of all 14 measured coefficients, typically by a third."}}, "run_times": {"this_property": ["r²SCAN+SOC single point with band energies, 3 runs (10 atoms, 4×4×4 k-mesh): from 11 s (bands at 44 k-points) to 18 s (bands at 112 k-points) on 16 vCPUs (AMD EPYC), summing to 44 s.", "r²SCAN+SOC single point with band energies (10 atoms, 4×4×4 k-mesh, bands at 10 k-points): 8 s on 4 vCPUs (AMD EPYC).", "Gaussian-process model of a hybrid's correction to the bands, 3 runs: 1 to 2 s each on 4 vCPUs (Intel Xeon), summing to 4 s.", "HSE06+SOC single point with band energies, 2 runs (10 atoms, 50 k-points, light settings): 59 s (bands at 15 k-points) and 64 s (bands at 19 k-points) on 16 vCPUs (AMD EPYC).", "BoltzTraP2, band interpolation and Boltzmann transport (10 atoms, 10 bands, 251 irreducible k-points): 9 s on 4 vCPUs (Intel Xeon).", "BoltzTraP2, band interpolation and search for valleys (10 atoms, 10 bands, 251 irreducible k-points): 3 s on 4 vCPUs (Intel Xeon).", "Together these used 46 vCPU-minutes."]}}